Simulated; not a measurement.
{"formula": "Ta4NbW5", "space_group": "P4/mmm", "property": "plasma frequency and Fermi velocity", "method": {"name": "r²SCAN", "program": "The DFT code and BoltzTraP2 26.3.1", "known_error": "In our tests on 28 metals, its plasma frequencies missed the measured ones by 13% in the median and were mostly too high, most of all in the magnets Fe and FeSn, at 1.7 and 2.6 times the measured."}, "notes": ["BoltzTraP2 interpolated the bands from 14309 irreducible k-points. The sums over the Fermi surface are at 300 K, without spin–orbit coupling. The plasma frequency is Drude's, unscreened. All electrons are taken to have one mean free path λ, which isn't calculated. Correlations that make electrons heavier are left out."], "values": {"plasma_frequency_eV": 7.6, "rms_fermi_velocity_1e5_m_per_s": 6.9, "resistivity_times_mean_free_path_1e-16_ohm_m2": 6.75, "lowest_plasma_frequency_eV": 7.09, "highest_plasma_frequency_eV": 7.84, "resistivity_times_mean_free_path_along_best_axis_1e-16_ohm_m2": 6.33, "resistivity_times_mean_free_path_along_worst_axis_1e-16_ohm_m2": 7.78}, "structure": {"cell": {"a": 3.224, "c": 16.174}, "sites": [["Ta", "2g", 0, 0, 0.2002], ["Ta", "2g", 0, 0, 0.4], ["Nb", "1a", 0, 0, 0], ["W", "1d", 0.5, 0.5, 0.5], ["W", "2h", 0.5, 0.5, 0.0998], ["W", "2h", 0.5, 0.5, 0.3]], "relaxed_in": "r²SCAN", "starting_structure": "a calculated one from the Alexandria database"}, "ground_state": {"method": "r²SCAN", "program": "dft", "energy_above_hull_meV_per_atom": 16, "magnetic_order": "none"}, "notes_on_the_results": {"notes": ["The plasma frequency is 7.84 eV in the ab plane and 7.09 along c, with a root mean square of 7.60. On their own k-mesh, these sums have 0.78 states per eV and atom at the Fermi level.", "The resistivity times λ is 6.33 × 10⁻¹⁶ Ω m² in the ab plane and 7.78 along c, with a harmonic mean of 6.75."]}, "run_times": {"this_property": ["r²SCAN single point with band energies (10 atoms, 288 k-points, bands at 56 k-points): 13 s on 4 vCPUs (AMD EPYC).", "r²SCAN single point with band energies, 26 runs (10 atoms, 288 k-points): from 8 s (bands at 132 k-points) to 36 s (bands at 1,301 k-points) on 16 vCPUs (AMD EPYC), summing to 10 min.", "BoltzTraP2, band interpolation and Boltzmann transport, 5 runs (10 atoms, 15 bands): from 13 s (56 irreducible k-points) to 33 s (1,965 irreducible k-points) on 4 vCPUs (AMD EPYC), summing to 98 s.", "BoltzTraP2, band interpolation and Boltzmann transport, 2 runs (10 atoms, 15 bands): 2.5 min (5,220 irreducible k-points) and 19 min (14,309 irreducible k-points) on 32 vCPUs (AMD EPYC).", "Together these used 14 vCPU-hours."]}}